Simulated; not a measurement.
{"formula": "Ca2PtCu3Sn4", "space_group": "P-4m2", "property": "plasma frequency and Fermi velocity", "method": {"name": "r²SCAN", "program": "The DFT code and BoltzTraP2 26.3.1", "known_error": "In our tests on 28 metals, its plasma frequencies missed the measured ones by 13% in the median and were mostly too high, most of all in the magnets Fe and FeSn, at 1.7 and 2.6 times the measured."}, "notes": ["BoltzTraP2 interpolated the bands from 637 irreducible k-points. The sums over the Fermi surface are at 300 K, without spin–orbit coupling. The plasma frequency is Drude's, unscreened. All electrons are taken to have one mean free path λ, which isn't calculated. Correlations that make electrons heavier are left out."], "values": {"plasma_frequency_eV": 5.4, "rms_fermi_velocity_1e5_m_per_s": 7.61, "resistivity_times_mean_free_path_1e-16_ohm_m2": 13.5, "lowest_plasma_frequency_eV": 3.88, "highest_plasma_frequency_eV": 6.01, "resistivity_times_mean_free_path_along_best_axis_1e-16_ohm_m2": 11.1, "resistivity_times_mean_free_path_along_worst_axis_1e-16_ohm_m2": 23.6}, "structure": {"cell": {"a": 4.482, "c": 10.668}, "sites": [["Ca", "2g", 0, 0.5, 0.2384], ["Pt", "1a", 0, 0, 0], ["Cu", "1b", 0.5, 0.5, 0], ["Cu", "2g", 0, 0.5, 0.6336], ["Sn", "1c", 0.5, 0.5, 0.5], ["Sn", "1d", 0, 0, 0.5], ["Sn", "2g", 0, 0.5, 0.8701]], "relaxed_in": "r²SCAN", "starting_structure": "a calculated one from the Alexandria database"}, "ground_state": {"method": "r²SCAN", "program": "dft", "energy_above_hull_meV_per_atom": 62, "magnetic_order": "none"}, "notes_on_the_results": {"notes": ["The plasma frequency is 6.01 eV in the ab plane and 3.88 along c, with a root mean square of 5.40. On their own k-mesh, these sums have 0.41 states per eV and atom at the Fermi level.", "The resistivity times λ is 11.1 × 10⁻¹⁶ Ω m² in the ab plane and 23.6 along c, with a harmonic mean of 13.5."]}, "run_times": {"this_property": ["r²SCAN single point with band energies (10 atoms, 216 k-points, bands at 50 k-points): 32 s on 4 vCPUs (AMD EPYC).", "r²SCAN single point with band energies, 6 runs (10 atoms, 216 k-points): from 15 s (bands at 105 k-points) to 38 s (bands at 320 k-points) on 16 vCPUs, summing to 2.9 min.", "BoltzTraP2, band interpolation and Boltzmann transport, 4 runs (10 atoms, 6 bands): from 7 s (50 irreducible k-points) to 12 s (637 irreducible k-points) on 4 vCPUs (AMD EPYC), summing to 35 s.", "Together these used 50 vCPU-minutes."]}}